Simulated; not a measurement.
{"formula": "Ba3MgGe2O8", "space_group": "P-3m1", "property": "quasiparticle band gap", "method": {"name": "G₀W₀ from r²SCAN, without phonons or spin–orbit coupling, but for the values that name the coupling", "program": "dft", "known_error": "In our tests on 25 oxides such as SnO₂, CaO and LaAlO₃, G₀W₀ from r²SCAN missed 12 measured band gaps by 0.4 eV on average, either way, and lay 0.3 above 13 edges of absorption."}, "notes": ["For the gap with spin–orbit coupling, each band edge is moved as the coupling moves it in r²SCAN.", "Excitons absorb light below this gap: by some tens of meV in a covalent semiconductor, by up to several tenths of an eV in an oxide, and by 1 to 4 eV where molecular ions or separate groups, such as NO₂⁻ or VO₄³⁻, hold them.", "The DFT code gives the quasiparticle levels, and our own scripts extrapolate them in plane waves and k-points and interpolate them onto a denser mesh of k-points."], "structure": {"cell": {"a": 5.728, "c": 7.385}, "sites": [["Ba", "1a", 0, 0, 0], ["Ba", "2d", "1/3", "2/3", 0.3395], ["Mg", "1b", 0, 0, 0.5], ["Ge", "2d", "1/3", "2/3", 0.7715], ["O", "2d", "1/3", "2/3", 0.0041], ["O", "6i", 0.1689, 0.8311, 0.6773]], "relaxed_in": "r²SCAN", "starting_structure": "a calculated one from the Alexandria database"}, "values": {"band_gap_eV": 6.76, "gap_type": "indirect", "valence_top_at": "K", "conduction_bottom_at": "Γ", "least_direct_gap_eV": 6.91, "least_direct_gap_at": "Γ", "numerical_error_eV": 0.08, "quasiparticle_weight_at_valence_top": 0.77, "quasiparticle_weight_at_conduction_bottom": 0.84, "gap_between_the_same_states_in_r²SCAN_eV": 4.84, "gap_between_the_same_states_with_bare_exchange_eV": 14.4, "band_gap_with_spin_orbit_eV": 6.76, "least_direct_gap_with_spin_orbit_eV": 6.87}, "ground_state": {"method": "r²SCAN", "program": "dft", "energy_above_hull_meV_per_atom": 8, "band_gap_eV": 4.84, "magnetic_order": "none"}, "notes_on_the_results": {"notes": ["On 36 k-points, with the screening and the empty bands cut off at 100 eV, G₀W₀'s gap is an unconverged 6.39 eV. Extrapolating the mesh, from 18 and 36 points, changes that by −0.01 eV. Extrapolating the basis, by runs with harder PAW files and cutoffs of up to 260 eV on a coarser mesh, and by a remainder that is fitted to higher cutoffs in small cells, changes it by +0.38 eV. The numerical error is about ±0.08 eV, mostly from the basis.", "Spin–orbit coupling changes r²SCAN's gap by under 0.02 eV."]}, "run_times": {"this_property": ["G₀W₀@r²SCAN quasiparticle energies with their ground state, 4 runs (14 atoms): from 20 s (18 k-points, 535 bands, 100 eV screening cutoff) to 50 s (9 k-points, 1,068 bands, 165 eV screening cutoff) on 4 vCPUs (Intel Xeon), summing to 2.0 min.", "G₀W₀@r²SCAN quasiparticle energies with their ground state, 2 runs (14 atoms): 7 s (36 k-points, 535 bands, 100 eV screening cutoff) and 33 s (9 k-points, 2,056 bands, 260 eV screening cutoff) on 16 vCPUs (AMD EPYC).", "r²SCAN single point with band energies (14 atoms, 48 k-points, bands at 7 k-points): 7 s on 4 vCPUs (Intel Xeon).", "r²SCAN+SOC single point with band energies (14 atoms, 48 k-points, with a search for the band edges over many further k-points): 11 s on 16 vCPUs (Intel Xeon).", "Together these used 22 vCPU-minutes."]}}